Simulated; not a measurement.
{"material": "amorphous SiO₂/largely crystalline HfO₂ with an oxide layer of Be, at 10.9×10¹⁴ cations/cm²", "family": "thinner and thicker dipole layers between amorphous silica and largely crystalline hafnia", "design": {"dopant": "Be", "codopant": null, "share": 50, "cations": 12}, "added_cations_1e14_per_cm2": {"Be": 10.88}, "method": "Learned potentials made this structure. NEP89 quenched the two films, and PET-MAD relaxed them, and then, with every mass set to 25 u, melted the middle of the stack at 5000 K, held it at 3200 K for 4.5 ps, cooled it to 1400 K in 9 ps and then to 100 K, and relaxed it. r²SCAN at 500 eV (PAW, Γ point, dipole correction) then relaxed it for up to 12 steps, towards 0.12 eV/Å. Atoms tagged 0 stayed where the potentials put them, and those tagged 2 moved as one body. The undoped stacks' and crystalline oxides' values were calculated beforehand in the DFT code, with the same PAW files. A threshold shift is the vacuum step of a blank, which is the same stack with a layer of HfO₂, less this stack's. The blank's layer has as many cations as this one. What HSE06 adds to the blank is taken from a blank with eight. No cell was tested for whether bonds still join the silica to the hafnia.", "check_against_measurements": "At this dose the method failed its check. With La, Al and Y, mean shifts from the blank were 0.37 V off, where predicting no shift gives 0.29, though the three came out in the measured order. From the stack with no layer, which wasn't the check's zero, they were 0.20 V off. The measured values were interpolated or scaled from other doses, and the other elements and quantities are unchecked at this one. No measured shift was compared for Be.", "limits": "There is no silicon channel, gate metal or fixed charge, and the layer was put at the interface by hand. The potentials have no explicit long-range electrostatics. PET-MAD's energies favour large dipoles more than r²SCAN's do, so it probably exaggerates differences between layers. The slab's free faces can set its gap. The melt's height is fixed by an assumed volume for each oxide, which the added thickness mostly repeats.", "note": "This is one small glass. Its step scatters from glass to glass by 0.6 to 1.2 V, depending on the layer, so only the mean of many is a prediction. A state's shares are as the DFT code divides it among the atoms, and another division would give other shares.", "zero_of_the_shifts": "The blank only adds HfO₂ to HfO₂, which should shift nothing, yet its vacuum step lies 0.41 ± 0.05 V from that of the stack with no layer, for an unknown cause. So the zero of these shifts is unsure by about that much, and those from the blank were mostly more negative than the measured ones. This layer's mean shift is negative from the blank and positive from the stack with no layer, so the calculation doesn't show which way it moves a threshold.", "threshold_shift_of_all_cells_V": {"mean": -0.054, "standard_error": 0.084, "cells": 128, "mean_from_the_stack_with_no_layer": 0.356}, "r2SCAN": {"vacuum_step_hafnia_less_silica_eV": -0.744, "slab_gap_eV": 4.129, "highest_filled_state_shares": {"O": 0.93, "Si": 0.02, "Hf": 0.02, "Be": 0.03}, "lowest_empty_state_shares": {"O": 0.39, "Si": 0.0, "Hf": 0.59, "Be": 0.01}, "threshold_shift_V": 0.183, "largest_force_left_eV_per_angstrom": 0.067, "dopants": {"Be": {"effective_coordination_number": 3.34, "oxygen_bond_angstrom": 1.596, "share_of_its_oxygens_on_Si": 0.38, "share_of_its_oxygens_on_Hf": 0.66}}, "Si_O_Si_bridges": 40, "oxygens_on_one_Si": 15, "O_O_bonds": 0}, "structure_from_the_learned_potentials": {"cell_angstrom": [10.5, 10.5, 28.0], "elements": "O O Si Si Si O O O Si O O Si O O Si O Si O Si Si O O O O O Si O Si O O O O Si O Si Si O O Si O O O O Si O O O O O O Si O O Si O O O O O O Si O Si O Si Si O O O Si Si O O O O O O O Hf O O Hf O Hf O Hf Hf O Hf O Hf Hf O O Hf O O O Hf O O O O O O Hf O O Hf O O Hf O O Hf O Hf O Hf O Hf Hf Hf O Hf O Hf O O O Hf O O O O O O O O O Hf O O Hf O O O Be O Be Be Be Be O Be Be O Be Be O Be O Be O Be O O O", "tags": "111000111001100110111010000111100000001000100111101011110011111010111000221111211121221112211211222122211221112111112111122122111212121122111112111111111111111111111111", "positions_angstrom": [[3.046, 0.136, 10.032], [0.074, 1.009, 9.426], [0.727, 7.105, 10.815], [5.177, 0.056, 6.772], [10.236, 8.836, 7.158], [8.065, 0.122, 8.471], [1.059, 6.386, 12.258], [10.295, 1.202, 12.258], [6.53, 0.561, 14.073], [1.141, 4.42, 7.551], [4.697, 5.555, 5.591], [0.829, 2.472, 12.034], [6.778, 3.687, 12.774], [2.021, 5.082, 5.187], [1.091, 3.98, 5.985], [1.565, 8.5, 10.752], [6.628, 8.197, 15.181], [6.965, 6.523, 6.735], [9.376, 10.407, 9.424], [4.707, 3.986, 9.205], [1.147, 6.263, 9.472], [5.476, 10.496, 8.335], [8.067, 6.931, 9.068], [4.266, 1.364, 6.373], [8.49, 2.088, 6.742], [3.159, 6.142, 5.717], [2.283, 10.496, 5.401], [4.841, 0.738, 9.647], [5.008, 0.993, 13.836], [1.767, 2.264, 10.658], [7.514, 5.705, 11.291], [9.384, 10.019, 6.362], [2.674, 8.983, 5.915], [4.204, 9.258, 6.492], [2.622, 1.268, 6.385], [8.585, 3.684, 6.398], [8.774, 4.814, 7.579], [2.877, 6.382, 7.304], [1.696, 1.149, 9.501], [6.706, 0.15, 6.166], [2.934, 7.616, 5.033], [1.292, 8.655, 6.746], [7.73, 0.835, 12.994], [8.154, 0.487, 6.893], [1.854, 2.555, 5.806], [8.859, 10.122, 10.898], [5.353, 4.424, 10.598], [7.565, 1.194, 18.018], [4.652, 2.32, 9.276], [9.471, 7.399, 6.965], [6.238, 4.899, 11.857], [7.084, 4.106, 5.808], [6.975, 8.252, 11.115], [9.076, 0.162, 12.402], [5.598, 0.17, 10.891], [6.575, 9.44, 14.198], [10.009, 3.853, 5.552], [5.543, 4.683, 7.955], [5.211, 7.379, 15.058], [2.517, 10.021, 12.611], [7.975, 7.12, 10.663], [5.328, 5.859, 12.834], [2.912, 9.33, 11.221], [2.164, 1.002, 7.945], [4.874, 5.907, 14.383], [2.068, 5.464, 8.368], [1.793, 2.464, 13.313], [3.192, 4.555, 9.125], [6.949, 1.286, 15.507], [8.352, 6.4, 7.597], [6.032, 5.204, 6.481], [10.206, 9.215, 8.738], [9.55, 3.351, 21.322], [2.044, 10.211, 20.704], [10.234, 1.736, 19.553], [9.018, 10.259, 15.997], [9.06, 5.37, 13.578], [10.261, 8.172, 15.722], [3.487, 8.612, 21.152], [2.306, 7.086, 16.827], [7.881, 4.404, 19.41], [8.92, 8.729, 17.353], [10.129, 8.695, 22.967], [6.003, 3.674, 19.951], [2.075, 1.616, 22.628], [3.256, 1.575, 20.966], [5.733, 0.972, 17.24], [5.083, 5.668, 20.168], [7.812, 4.024, 14.411], [4.304, 3.393, 21.118], [8.862, 1.432, 21.118], [0.787, 0.094, 19.058], [5.386, 4.387, 18.111], [6.986, 4.767, 21.863], [6.111, 0.141, 20.162], [1.645, 7.999, 14.22], [9.941, 7.045, 21.081], [7.388, 7.758, 22.893], [6.112, 6.631, 21.942], [2.077, 9.444, 16.647], [10.055, 10.186, 20.827], [1.68, 3.567, 20.829], [2.156, 8.663, 22.782], [7.006, 2.057, 20.722], [0.128, 8.61, 18.526], [0.801, 6.938, 22.542], [1.898, 6.827, 20.843], [2.29, 1.632, 19.132], [6.496, 7.716, 18.839], [2.766, 5.31, 18.963], [2.067, 5.042, 22.851], [9.716, 7.27, 13.935], [5.285, 9.654, 18.505], [6.854, 8.638, 16.741], [8.89, 1.739, 16.547], [0.453, 0.876, 17.201], [8.895, 5.255, 21.083], [4.872, 6.964, 17.877], [1.035, 3.274, 18.79], [7.574, 3.912, 16.544], [1.262, 6.805, 18.816], [3.198, 5.188, 21.143], [0.687, 3.4, 22.523], [0.265, 5.793, 17.172], [8.557, 8.554, 21.488], [10.071, 1.434, 22.81], [3.825, 8.642, 17.332], [0.75, 5.582, 14.41], [0.917, 0.034, 14.641], [7.554, 10.348, 21.486], [1.828, 5.276, 16.034], [10.091, 5.225, 22.863], [9.13, 2.657, 14.777], [5.572, 8.403, 20.705], [7.572, 6.914, 20.454], [2.886, 8.362, 19.153], [4.117, 6.778, 22.204], [4.483, 0.036, 21.39], [4.566, 10.187, 16.13], [10.433, 5.114, 19.447], [8.881, 4.93, 17.802], [5.102, 1.689, 19.194], [7.897, 9.201, 19.168], [0.863, 10.284, 22.416], [5.694, 4.781, 15.213], [4.788, 2.579, 16.505], [7.908, 7.301, 14.744], [1.696, 9.459, 13.708], [2.195, 3.53, 16.934], [4.095, 0.647, 14.979], [1.937, 6.528, 13.629], [0.023, 4.914, 12.998], [1.749, 1.372, 14.266], [0.055, 3.849, 11.965], [3.265, 2.535, 16.388], [5.763, 3.97, 16.64], [3.233, 5.78, 14.462], [4.471, 5.578, 18.614], [5.694, 9.089, 11.092], [2.724, 1.345, 15.51], [1.418, 8.204, 15.88], [8.203, 6.852, 17.825], [1.53, 0.316, 16.17], [9.974, 3.259, 17.486], [10.005, 9.807, 14.895], [9.52, 9.356, 13.382], [9.594, 7.321, 11.136], [4.249, 8.5, 11.13]]}, "structure_after_r2SCAN": {"cell_angstrom": [10.5, 10.5, 28.0], "elements": "O O Si Si Si O O O Si O O Si O O Si O Si O Si Si O O O O O Si O Si O O O O Si O Si Si O O Si O O O O Si O O O O O O Si O O Si O O O O O O Si O Si O Si Si O O O Si Si O O O O O O O Hf O O Hf O Hf O Hf Hf O Hf O Hf Hf O O Hf O O O Hf O O O O O O Hf O O Hf O O Hf O O Hf O Hf O Hf O Hf Hf Hf O Hf O Hf O O O Hf O O O O O O O O O Hf O O Hf O O O Be O Be Be Be Be O Be Be O Be Be O Be O Be O Be O O O", "tags": "111000111001100110111010000111100000001000100111101011110011111010111000221111211121221112211211222122211221112111112111122122111212121122111112111111111111111111111111", "positions_angstrom": [[3.146, 0.201, 9.98], [0.122, 1.038, 9.401], [0.823, 7.218, 10.757], [5.177, 0.056, 6.772], [10.236, 8.836, 7.158], [8.065, 0.122, 8.471], [1.213, 6.562, 12.224], [10.583, 1.325, 12.166], [6.874, 0.797, 14.015], [1.141, 4.42, 7.551], [4.697, 5.555, 5.591], [1.072, 2.624, 11.96], [7.009, 3.788, 12.754], [2.021, 5.082, 5.187], [1.091, 3.98, 5.985], [1.677, 8.601, 10.666], [6.996, 8.418, 15.101], [6.965, 6.523, 6.735], [9.412, 10.444, 9.403], [4.738, 4.026, 9.233], [1.182, 6.312, 9.449], [5.476, 10.496, 8.335], [8.104, 6.991, 9.045], [4.266, 1.364, 6.373], [8.49, 2.088, 6.742], [3.159, 6.142, 5.717], [2.283, 10.496, 5.401], [4.891, 0.784, 9.643], [5.36, 1.232, 13.767], [1.894, 2.378, 10.531], [7.695, 5.73, 11.208], [9.384, 10.019, 6.362], [2.674, 8.983, 5.915], [4.204, 9.258, 6.492], [2.622, 1.268, 6.385], [8.585, 3.684, 6.398], [8.774, 4.814, 7.579], [2.877, 6.382, 7.304], [1.743, 1.189, 9.479], [6.706, 0.15, 6.166], [2.934, 7.616, 5.033], [1.292, 8.655, 6.746], [8.071, 1.071, 12.947], [8.154, 0.487, 6.893], [1.854, 2.555, 5.806], [8.993, 10.205, 10.913], [5.453, 4.469, 10.603], [7.987, 1.423, 17.94], [4.708, 2.365, 9.277], [9.471, 7.399, 6.965], [6.42, 4.953, 11.808], [7.084, 4.106, 5.808], [7.095, 8.313, 11.106], [9.361, 0.307, 12.361], [5.69, 0.217, 10.864], [6.932, 9.678, 14.139], [10.009, 3.853, 5.552], [5.543, 4.683, 7.955], [5.565, 7.611, 14.951], [2.768, 10.13, 12.495], [8.088, 7.185, 10.638], [5.597, 6.006, 12.756], [3.061, 9.379, 11.12], [2.164, 1.002, 7.945], [5.204, 6.127, 14.312], [2.068, 5.464, 8.368], [2.108, 2.617, 13.178], [3.216, 4.595, 9.15], [7.331, 1.553, 15.423], [8.352, 6.4, 7.597], [6.032, 5.204, 6.481], [10.206, 9.215, 8.738], [10.039, 3.604, 21.227], [2.533, 10.464, 20.608], [10.707, 1.973, 19.45], [9.401, 10.483, 15.92], [9.36, 5.546, 13.519], [10.64, 8.386, 15.654], [3.976, 8.864, 21.056], [2.715, 7.308, 16.744], [8.352, 4.656, 19.312], [9.33, 8.963, 17.287], [10.617, 8.948, 22.871], [6.484, 3.913, 19.859], [2.564, 1.869, 22.533], [3.744, 1.828, 20.87], [6.141, 1.214, 17.175], [5.586, 5.946, 20.053], [8.154, 4.154, 14.322], [4.793, 3.646, 21.023], [9.35, 1.685, 21.022], [1.265, 0.32, 18.97], [5.817, 4.609, 18.029], [7.474, 5.02, 21.767], [6.614, 0.384, 20.056], [1.978, 8.161, 14.146], [10.43, 7.298, 20.986], [7.876, 8.011, 22.798], [6.601, 6.884, 21.846], [2.496, 9.655, 16.533], [10.544, 10.439, 20.732], [2.168, 3.82, 20.733], [2.644, 8.916, 22.687], [7.495, 2.305, 20.615], [0.566, 8.846, 18.438], [1.29, 7.19, 22.446], [2.387, 7.08, 20.748], [2.754, 1.876, 19.026], [6.918, 7.925, 18.765], [3.25, 5.583, 18.876], [2.556, 5.295, 22.756], [10.068, 7.445, 13.872], [5.724, 9.903, 18.415], [7.252, 8.853, 16.657], [9.326, 1.96, 16.472], [0.87, 1.091, 17.112], [9.383, 5.508, 20.988], [5.304, 7.198, 17.774], [1.466, 3.505, 18.714], [7.975, 4.156, 16.434], [1.703, 7.046, 18.741], [3.687, 5.44, 21.047], [1.176, 3.652, 22.427], [0.674, 6.037, 17.098], [9.046, 8.807, 21.393], [10.559, 1.687, 22.715], [4.254, 8.872, 17.237], [1.081, 5.742, 14.359], [1.284, 0.222, 14.564], [8.043, 10.601, 21.391], [2.204, 5.498, 15.961], [10.58, 5.478, 22.768], [9.552, 2.866, 14.698], [6.06, 8.656, 20.609], [8.059, 7.169, 20.366], [3.338, 8.63, 19.055], [4.605, 7.031, 22.108], [4.971, 0.288, 21.294], [4.966, 10.447, 16.061], [10.902, 5.353, 19.36], [9.296, 5.157, 17.681], [5.555, 1.936, 19.125], [8.324, 9.437, 19.08], [1.351, 10.537, 22.321], [6.017, 5.016, 15.159], [5.156, 2.797, 16.423], [8.257, 7.51, 14.653], [2.017, 9.616, 13.648], [2.599, 3.766, 16.856], [4.476, 0.906, 14.928], [2.231, 6.69, 13.57], [0.315, 5.102, 12.924], [2.113, 1.553, 14.164], [0.314, 4.009, 11.914], [3.633, 2.755, 16.304], [6.12, 4.198, 16.552], [3.562, 5.996, 14.38], [4.916, 5.819, 18.517], [5.807, 9.138, 11.031], [3.085, 1.573, 15.413], [1.806, 8.403, 15.815], [8.632, 7.085, 17.744], [1.923, 0.517, 16.073], [10.399, 3.488, 17.403], [10.381, 9.979, 14.842], [9.862, 9.528, 13.336], [9.709, 7.425, 11.083], [4.37, 8.512, 10.982]]}, "run_times": ["melt and quench of 2 cells with the learned potential PET-MAD, 64 runs (168 atoms): 2,757 to 4,748 s each on 4 vCPUs (AMD EPYC, Intel Xeon).", "r²SCAN relaxation, 128 runs (168 atoms): 110 to 756 s each on 16 vCPUs (AMD EPYC, Intel Xeon).", "HSE06 single point, 4 runs (168 atoms): 396 to 638 s each on 16 vCPUs (AMD EPYC, Intel Xeon)."]}